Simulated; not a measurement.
{"formula": "La6Al2SiSe14", "space_group": "P3", "property": "band gap under pressure", "method": {"name": "r²SCAN+rVV10, from cells of slightly less and more volume with the shape and atoms relaxed, at 0 K", "program": "dft", "known_error": "In our tests of r²SCAN on nine mostly stiff crystals without moments, the gap's dE/d ln V was on average 1.0 eV from the measured one and its dE/dP 7 meV per GPa, though a soft crystal's error per GPa can be many times that."}, "notes": ["The remaining notes are on the crystal's structure and ground state.", "The gap in r²SCAN+rVV10 is typically 20 to 30% too narrow, by our tests."], "structure": {"cell": {"a": 10.645, "c": 6.149}, "sites": [["La", "3d", 0.1064, 0.2995, 0], ["La", "3d", 0.4659, 0.4363, 0.5136], ["Al", "1a", 0, 0, 0.5901], ["Al", "1b", "1/3", "2/3", 0.7364], ["Si", "1c", "2/3", "1/3", 0.094], ["Se", "1a", 0, 0, 0.2113], ["Se", "1c", "2/3", "1/3", 0.7288], ["Se", "3d", 0.0982, 0.5758, 0.9699], ["Se", "3d", 0.1818, 0.4287, 0.5038], ["Se", "3d", 0.2383, 0.1473, 0.7328], ["Se", "3d", 0.4403, 0.189, 0.234]], "relaxed_in": "r²SCAN+rVV10", "starting_structure": "a guess, made by putting other elements into another crystal's structure, and relaxing or resizing it with learned potentials"}, "values": {"gap_slope_with_pressure_meV_per_GPa": -38.1, "gap_slope_with_log_volume_eV": 2.11, "least_direct_gap_slope_with_log_volume_eV": 1.09, "hydrostatic_bulk_modulus_GPa": 55.5}, "ground_state": {"method": "r²SCAN+rVV10", "program": "dft", "energy_above_hull_meV_per_atom": 0, "band_gap_eV": 1.97, "magnetic_order": "none"}, "notes_on_the_results": {"notes": ["With 2% less and more volume (steps of 0.02 in ln V), and the shape and atoms relaxed, the pressure changes by +1.16 and −1.06 GPa, which is a bulk modulus of 55.5 GPa. Each 1% of volume changes a by 0.29% and c by 0.42%.", "The r²SCAN+rVV10 gap changes by −44 meV when squeezed and by +40 meV when stretched, so dE/d ln V is 2.11 eV and dE/dP is −38.1 meV per GPa.", "The least direct gap changes by −24 meV when squeezed and by +20 meV when stretched, so its dE/d ln V is 1.09 eV and its dE/dP is −19.7 meV per GPa."]}, "run_times": {"this_property": ["r²SCAN+rVV10 relaxation in a fixed cell, 7 runs (23 atoms, 72 k-points): from 35 s to 61 s (both of those: 3 steps) on 16 vCPUs (AMD EPYC), summing to 5.5 min.", "r²SCAN+rVV10 single point with band energies, 3 runs (23 atoms, 18 k-points, bands at 29 k-points): 29 to 38 s each on 16 vCPUs (AMD EPYC), summing to 1.7 min.", "Together these used 1.9 vCPU-hours."]}}